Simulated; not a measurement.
{"formula": "ScVO4", "space_group": "P2_1/c", "property": "refractive index and optical absorption", "method": {"name": "r²SCAN by independent particles, moved to HSE06's gap, without excitons, local fields, phonons or spin–orbit coupling", "program": "dft", "known_error": "In our tests on 54 crystals with direct gaps over 1.2 eV, it missed the refractive index measured below the gap by 3% on average, while Abbe numbers were about a quarter too high, and absorption near the edge was often only half the measured."}, "notes": ["The onsets share the error of HSE06's gap. In our tests on 25 oxides of early transition metals to which it gave 2 to 4 eV, HSE06 missed the measured gap, mostly an edge of absorption, by 0.4 eV on average, and was usually too wide.", "Coordinates of k are in the reciprocal axes of the conventional cell.", "The remaining notes are on the crystal's structure and ground state.", "The gap in r²SCAN is typically 20 to 30% too narrow, by our tests."], "values": {"refractive_index_at_long_wavelengths": 2.67, "electronic_permittivity": 7.12, "refractive_index_at_589_nm": 3.0, "refractive_index_at_589_nm_by_polarisation": {"at 7° from a": 2.85, "along b": 2.93, "nearly perpendicular to the ab plane": 3.22}, "birefringence_at_long_wavelengths": 0.233, "birefringence_at_589_nm": 0.377, "abbe_number": null, "onset_of_direct_absorption_at_1_per_μm_eV": 2.36, "onset_above_band_gap_eV": 0.17, "onset_of_direct_absorption_at_10_per_μm_eV": 2.96, "direct_absorption_at_589_nm_per_μm": 0, "efficiency_of_an_ideal_solar_cell_0.5_μm_thick_by_direct_absorption_percent": 13.9}, "structure": {"cell": {"a": 5.491, "b": 4.691, "c": 5.445, "beta": 113.04}, "sites": [["Sc", "2a", 0, 0, 0], ["V", "2d", 0.5, 0, 0.5], ["O", "4e", 0.1785, 0.1695, 0.3805], ["O", "4e", 0.3731, 0.7085, 0.6845]], "relaxed_in": "r²SCAN", "starting_structure": "a calculated one from the Alexandria database"}, "ground_state": {"method": "r²SCAN", "program": "dft", "energy_above_hull_meV_per_atom": 136, "magnetic_order": "none"}, "notes_on_the_results": {"notes": ["Every transition is moved up by 0.93 eV, which makes the least direct gap 2.35 eV, as in HSE06. The band gap in HSE06 is 2.20 eV, and without phonons nothing is absorbed between the two.", "The transition across r²SCAN's least direct gap, at the zone-boundary point k = (0.5, 0, 0), is forbidden or nearly so: its Kane energy 2|p|²/m is under 0.01 eV. The first transition at that point whose mean Kane energy is 1 eV or more lies 0.61 eV higher.", "Some polarisation reaches 1 per μm at 2.35 eV, and at 2.81 eV all of them do, a spread of 0.45 eV. The first polarisation lies nearly perpendicular to the ab plane and the last along a, 87° apart.", "Up to 9 eV, the mean ε₂, smoothed by 0.1 eV, has peaks of 14 at 3.9 eV, 4.2 at 6.1 eV and 5.4 at 7.2 eV.", "The mean index rises by 0.3126 from 656 to 486 nm, for an Abbe number of 6.4, which doesn't count, since the crystal absorbs at or near those wavelengths.", "Sunlight (AM1.5G) offers 10.6 mA/cm² above the band gap of 2.20 eV, of which a film 500 nm thick on a mirror, with no reflection at its front, absorbs 8.0 by direct transitions. With only the radiative loss of a perfect absorber with that gap, a film's efficiency would be 13.9%.", "The remaining notes are on the crystal's structure and ground state.", "The crystal lies 136 meV per atom above another structure of this formula, a measured one (COD 4501809) in space group I4_1/amd."]}, "run_times": {"this_property": ["HSE06 single point with band energies (12 atoms, 126 k-points, bands at 5 k-points): 19 s on 16 vCPUs (AMD EPYC).", "r²SCAN single point with independent-particle optics (12 atoms, 120 k-points, 60-point k-mesh for the optics, 100 bands, k·p interpolation between the k-points): 48 s on 4 vCPUs (AMD EPYC).", "r²SCAN single point with independent-particle optics (12 atoms, 120 k-points, 1 k-point for the optics, 36 empty bands): 15 s on 4 vCPUs (AMD EPYC).", "Together these used 9.3 vCPU-minutes."]}}